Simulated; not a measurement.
{"formula": "Sr3GeO", "space_group": "Pnma", "property": "electric field gradients and quadrupole couplings", "method": {"name": "r²SCAN+rVV10", "program": "dft", "known_error": "In our tests on 74 crystals, 83 quadrupole couplings of various elements lay typically 10% from the measured ones, and within 25% four times in five, though small ones can be far off."}, "notes": ["The gradients are for atoms at rest. Vzz is the tensor's principal value of largest size. A coupling is the size of eQVzz/h, for the isotope's tabulated quadrupole moment Q (Stone, IAEA, INDC(NDS)-0833, 2021). A site's number counts its element's sites in the structure's order."], "caution": "Some of these results are doubtful; see the notes after them.", "structure": {"cell": {"a": 7.109, "b": 10.06, "c": 7.109}, "sites": [["Sr", "4c", 0.0073, 0.25, 0.0575], ["Sr", "8d", 0.2234, 0.0297, 0.7231], ["Ge", "4c", 0.4805, 0.25, -0.0046], ["O", "4a", 0, 0, 0]], "relaxed_in": "r²SCAN+rVV10", "starting_structure": "a measured one from the Crystallography Open Database"}, "values": {"sites": {"Sr1": {"Vzz_1e21_V_per_m2": -7.0, "asymmetry": 0.26, "isotope": "87Sr", "quadrupole_coupling_size_MHz": 51.6, "highest_NQR_line_MHz": 8.56}, "Sr2": {"Vzz_1e21_V_per_m2": -7.08, "asymmetry": 0.22, "isotope": "87Sr", "quadrupole_coupling_size_MHz": 52.2, "highest_NQR_line_MHz": 8.67}, "Ge": {"Vzz_1e21_V_per_m2": -2.57, "asymmetry": 1.0, "isotope": "73Ge", "quadrupole_coupling_size_MHz": 12.2, "highest_NQR_line_MHz": 1.86}, "O": {"Vzz_1e21_V_per_m2": 0.169, "asymmetry": 0.34, "Vzz_axis": "at 43° to its shortest bond (to Sr)", "isotope": "17O", "quadrupole_coupling_size_MHz": 0.105, "highest_NQR_line_MHz": 0.031}}}, "ground_state": {"method": "r²SCAN+rVV10", "program": "dft", "energy_above_hull_meV_per_atom": 0, "magnetic_order": "none"}, "notes_on_the_results": {"notes": ["By Löwdin's projections, O's p orbital along the axis of Vzz holds 1.67 electrons, and the two across it 1.67 each on average. These counts move charge from anions to cations, so they compare only between sites with like neighbours, and to about 0.03 electron. So small an imbalance says little about the gradient.", "Where the asymmetry is near 1, Vzz's sign and axis say little.", "The remaining notes are on the crystal's structure and ground state.", "At its size, the gap in r²SCAN+rVV10 is typically 20 to 40% too narrow, by our tests, and can be under half the real one."]}, "run_times": {"this_property": ["r²SCAN+rVV10 single point with electric field gradients (20 atoms, 72 k-points): 14 s on 16 vCPUs (AMD EPYC).", "r²SCAN+rVV10 single point (20 atoms, 72 k-points): 11 s on 16 vCPUs (AMD EPYC).", "Together these used 6.7 vCPU-minutes."]}}